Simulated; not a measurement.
{"formula": "SiO2", "space_group": "P3_221", "property": "phonon-limited carrier mobility", "of": {"carriers": "holes"}, "method": {"name": "Iterated Boltzmann equation with all phonons and electron–phonon matrix elements in PBEsol at the structure given, dipoles and quadrupoles included, on bands that our own script fitted to HSE06's, with spin–orbit coupling in the bands but not in the permittivities", "program": "ABINIT 10.8.3, and our DFT code for HSE06's bands"}, "notes": ["The conductivity mass is the harmonic mean over three axes.", "Values without an axis are means over directions.", "The acoustic phonons' share is that of the resistivity's mean over directions, on the coarser mesh of wavevectors.", "The remaining notes are on the crystal's structure and ground state.", "The gap in r²SCAN is typically 20 to 30% too narrow, by our tests."], "caution": "Some of these results are doubtful; see the notes after them.", "values": {"drift_mobility_300K_cm2_per_V_s": 1.8, "drift_mobility_by_axis_300K_cm2_per_V_s": {"a": 0.86, "c": 3.7}, "weighted_mobility_300K_cm2_per_V_s": 63, "diffusion_coefficient_300K_cm2_per_s": 0.047, "momentum_relaxation_time_300K_fs": 4.7, "acoustic_branches_share_of_resistance_to_nearest_5_percent": 20, "conductivity_mass_300K_in_electron_masses": 4.6, "conductivity_mass_by_axis_300K_in_electron_masses": {"a": 9.1, "c": 2.3}, "density_of_states_mass_of_all_valleys_300K_in_electron_masses": 11, "effective_density_of_states_300K_1e19_per_cm3": 87, "modelled_seebeck_coefficient_at_1e18_per_cm3_300K_microvolt_per_K": 750, "modelled_highest_power_factor_300K_microwatt_per_cm_K2": 6.6, "electronic_permittivity": 2.3, "static_permittivity": 4.5, "highest_phonon_energy_meV": 155}, "structure": {"cell": {"a": 4.922, "c": 5.417}, "sites": [["Si", "3a", 0.4692, 0, "2/3"], ["O", "6c", 0.1446, 0.7313, 0.5485]], "relaxed_in": "r²SCAN", "starting_structure": "a measured one from the Crystallography Open Database"}, "measured": ["The measured static permittivity is 4.64, along c, at 1 kHz, at 300 K, by the method of substitution, on a single crystal (Fontanella et al., Journal of Applied Physics, 1974).", "The measured static permittivity is 4.52, in the basal plane, at 1 kHz, at 300 K, by the method of substitution, on a single crystal (Fontanella et al., Journal of Applied Physics, 1974).", "A static permittivity can change greatly with temperature where a phonon is soft."], "ground_state": {"method": "r²SCAN", "program": "our DFT code", "energy_above_hull_meV_per_atom": 0, "magnetic_order": "none"}, "notes_on_the_results": {"notes": ["At their thermal speed the carriers would travel less than 0.5 nm between collisions, so transport in bands, which the calculation assumes, doesn't hold.", "Of the holes, 58% lie in two valleys at K and 42% in six valleys near k = (0, 0.25, 0.25) in the cell's reciprocal vectors (32 meV further from the gap). HSE06 can misplace one valley against another by 0.1 eV, which could change the mobility severalfold. The valleys' places and number are PBEsol's.", "The permittivities are PBEsol's, with its gap widened by 1.92 eV, as much as HSE06 widens it between PBEsol's edges. 1/ε∞ − 1/ε₀, together with the polar phonons' energy, sets how strongly those of long wavelength scatter. At shorter wavelengths the scattering keeps more of PBEsol's own screening.", "The Seebeck coefficient and the power factor are from a model with these carriers alone, in which the conductivity is a power of the energy, fitted to the Boltzmann equation's solution. The power factor is the highest within the doping that the model covers, at about 9 × 10²⁰ per cm³. The model leaves out scattering by dopants, screening by their carriers, and phonon drag. In our tests on 19 samples of seven crystals, within the doping that it covers, it gave 0.3 to 1.4 times the measured Seebeck coefficients, and typically 0.8 times. It gave 1.2 to 6 times four measured power factors. Whether a crystal with so wide a gap can be doped that far isn't calculated. With a third as many wavevectors the power factor is 21% higher.", "With PBEsol's own bands (conductivity mass 4.8 mₑ) and electronic permittivity (2.5), the mobility would be about 0.86 times as high. With a third as many wavevectors for the carriers, the mobility is 3% higher. That is for the mean. The coarser mesh gives 0.89 in the basal plane and 3.8 along c.", "The holes are so heavy that they may be trapped as polarons and hop. Their mobility would then be far lower than this."], "on_the_method": {"known_error": "It leaves out defects, dopants, polarons and two-phonon scattering, and our tests, in which ten mobilities came out 0.7 to 3.2 times those measured, had no carriers as slow as these."}}, "run_times": {"this_property": ["ABINIT, PBEsol search for band valleys with its ground state (9 atoms, bands with spin–orbit coupling): 14 min on 32 vCPUs (AMD EPYC).", "ABINIT, PBEsol DFPT electron–phonon coupling with its ground state and iterative Boltzmann mobilities (9 atoms, 48-point q-mesh, k-meshes up to 10×10×16 near the band edge, bands with spin–orbit coupling): 2.5 h on 60 vCPUs (Intel Xeon)."]}}